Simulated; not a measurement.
{"formula": "CaGaTaO5", "space_group": "C2/c", "property": "dielectric response", "method": {"name": "r²SCAN perturbation theory, at 0 K", "program": "dft", "known_error": "In our tests against measurements, in r²SCAN, electronic permittivities under 5, in transition metals' compounds, were typically 10% off (4 crystals), and static ones from 20 to 40 were 16% off (20, mostly measured at room temperature)."}, "notes": ["The indices and the reflectance, at normal incidence, hold well below the gap and above the vibrations, and the polarisability is by Clausius and Mossotti's relation. A single permittivity is a mean over directions, and the single index and the reflectance follow from the mean electronic permittivity. The principal indices are listed lowest first, and the birefringence is their spread.", "Tensors have x along a and y in the plane of a and b, and a Born tensor is that of the atom at its site's listed position, with a row for each direction of the field. An element's sites are numbered in the structure's order.", "The listed frequencies are harmonic, at Γ and transverse, with each degenerate set given once. Stability away from Γ wasn't calculated.", "The values leave out spin–orbit coupling.", "The remaining notes are on the crystal's structure and ground state.", "In a wide-gap oxide of Ti, V, Nb, Ta, Mo or W, the gap in r²SCAN is typically 0 to 15% below the measured edge of absorption, by our tests."], "structure": {"cell": {"a": 6.757, "b": 9.067, "c": 7.418, "beta": 114.16}, "sites": [["Ca", "4e", 0, 0.3301, 0.25], ["Ga", "4e", 0, 0.6839, 0.25], ["Ta", "4a", 0, 0, 0], ["O", "4e", 0, 0.0715, 0.25], ["O", "8f", 0.1056, 0.2021, 0.6054], ["O", "8f", 0.1934, 0.4467, 0.9189]], "relaxed_in": "r²SCAN", "starting_structure": "a calculated one from the Alexandria database"}, "values": {"static_permittivity": 30.4, "electronic_permittivity": 3.89, "ionic_permittivity": 26.5, "refractive_index": 1.97, "principal_refractive_indices": [1.954, 1.959, 2.002], "birefringence": 0.048, "reflectance_below_the_gap": 0.107, "electronic_polarisability_Å3_per_formula_unit": 12.1, "static_permittivity_tensor": [[27.9, 0, -17.6], [0, 14.6, 0], [-17.6, 0, 48.9]], "electronic_permittivity_tensor": [[3.82, 0, -0.02], [0, 3.84, 0], [-0.02, 0, 4.0]], "born_charges_e": [{"site": "Ca", "mean": 2.48, "tensor": [[2.56, 0, 0.27], [0, 2.66, 0], [0.31, 0, 2.22]]}, {"site": "Ga", "mean": 3.09, "tensor": [[2.89, 0, 0.6], [0, 3.46, 0], [-0.17, 0, 2.92]]}, {"site": "Ta", "mean": 6.83, "tensor": [[6.73, -0.04, -0.86], [0.4, 6.03, -0.03], [-0.03, 0.6, 7.73]]}, {"site": "O1", "mean": -2.91, "tensor": [[-1.89, 0, 1.65], [0, -1.87, 0], [1.7, 0, -4.96]]}, {"site": "O2", "mean": -2.31, "tensor": [[-1.81, 0.12, 0.09], [-0.1, -3.1, -0.75], [0.01, -0.85, -2.02]]}, {"site": "O3", "mean": -2.44, "tensor": [[-3.34, -0.64, -0.92], [-0.85, -2.04, -0.34], [-0.92, -0.36, -1.93]]}], "infrared_active_frequencies_cm-1": [69, 79, 103, 111, 161, 195, 198, 208, 235, 240, 252, 253, 291, 342, 358, 376, 403, 425, 454, 545, 613, 641, 697, 796], "permittivity_that_each_adds": [6.03, 5.16, 0.0, 3.68, 1.06, 0.06, 1.17, 0.72, 2.05, 0.03, 1.04, 1.21, 0.4, 0.92, 0.65, 0.15, 0.06, 0.35, 0.02, 0.87, 0.35, 0.41, 0.16, 0.0], "other_optical_frequencies_cm-1": [46, 111, 131, 138, 193, 217, 219, 244, 309, 329, 360, 411, 435, 436, 497, 512, 667, 693, 695, 858, 910], "highest_polar_longitudinal_frequency_cm-1": 824}, "ground_state": {"method": "r²SCAN", "program": "dft", "energy_above_hull_meV_per_atom": 6, "magnetic_order": "none"}, "notes_on_the_results": {"notes": ["Of the 26.5 that the ions add to the mean permittivity, 6.03 comes from the vibration at 69 cm⁻¹ (kinetic energy 75% Ca and 16% Ta), 5.16 from that at 79 cm⁻¹ (65% Ta, 15% Ga and 14% O) and 3.68 from that at 111 cm⁻¹ (41% O, 33% Ta and 19% Ga). The polar vibrations' mean frequency, weighted by what each adds and taken over inverse squares, is 102 cm⁻¹.", "The lowest optical vibration's kinetic energy is 58% Ca and 37% O, and the highest one's 98% O.", "The structure's symmetry forbids piezoelectricity."]}, "run_times": {"this_property": ["r²SCAN DFPT Γ-point phonons, permittivity and Born charges with their ground state (16 atoms, 45 k-points, further k-points of its own for the field's response): 37 s on 16 vCPUs (AMD EPYC)."]}}